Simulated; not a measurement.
{"formula": "MnSi(BO3)2", "space_group": "R-3", "property": "band gap and magnetic moments under pressure", "method": {"name": "r²SCAN+U (U = 1.7 eV on Mn), from cells of slightly less and more volume with the shape and atoms relaxed, at 0 K", "program": "dft", "known_error": "In our tests of r²SCAN on nine mostly stiff crystals without moments, the gap's dE/d ln V was on average 1.0 eV from the measured one and its dE/dP 7 meV per GPa, though a soft crystal's error per GPa can be many times that, and those tests say nothing of a magnet's slopes."}, "notes": ["The remaining notes are on the crystal's structure and ground state.", "In our tests on oxides of divalent Mn or Ni, the gap in r²SCAN with a U was mostly too narrow, by up to 1.8 eV.", "r²SCAN+U can choose the wrong magnetic order, or give one to a crystal that really has none."], "caution": "Some of these results are doubtful; see the notes after them.", "structure": {"cell": {"a": 4.546, "c": 14.534}, "sites": [["Mn", "3a", 0, 0, 0], ["Si", "3b", 0, 0, 0.5], ["B", "6c", 0, 0, 0.2357], ["O", "18f", 0.0106, 0.3901, 0.9053]], "relaxed_in": "r²SCAN+U (U = 1.7 eV on Mn)", "starting_structure": "a calculated one from the Open Quantum Materials Database"}, "values": {"gap_slope_with_pressure_meV_per_GPa": null, "gap_slope_with_log_volume_eV": null, "least_direct_gap_slope_with_log_volume_eV": null, "log_moment_slope_with_log_volume": 0.03, "hydrostatic_bulk_modulus_GPa": 169}, "ground_state": {"method": "r²SCAN+U", "program": "dft", "energy_above_hull_meV_per_atom": 59, "band_gap_eV": 5.18, "magnetic_order": "antiferromagnetic"}, "notes_on_the_results": {"notes": ["With 2% less and more volume (steps of 0.02 in ln V), and the shape and atoms relaxed, in the same magnetic order, the pressure changes by +3.54 and −3.21 GPa, which is a bulk modulus of 169 GPa. Each 1% of volume changes a by 0.20% and c by 0.59%.", "The r²SCAN+U gap changes by −83 meV when squeezed and by +70 meV when stretched. Those make no single slope. The squeezed side alone gives a dE/d ln V of 4.14 eV and the stretched side 3.51, and neither counts as a result.", "The least direct gap changes by −78 meV when squeezed and by +66 meV when stretched. Those make no single slope. The squeezed side alone gives a dE/d ln V of 3.92 eV and the stretched side 3.31, and neither counts as a result.", "The integral of the spin density's size, which is 0.50 μB per atom, changes by −0.05% when squeezed and by +0.05% when stretched, so d ln m/d ln V is 0.03."]}, "run_times": {"this_property": ["r²SCAN+U relaxation in a fixed cell, 9 runs (20 atoms, 224 k-points, spin-polarised): from 22 s (1 step) to 47 s (5 steps) on 16 vCPUs (AMD EPYC), summing to 5.0 min.", "r²SCAN+U single point with band energies, 3 runs (20 atoms, 224 k-points, bands at 87 k-points, spin-polarised): 12 to 24 s each on 16 vCPUs, summing to 54 s.", "Together these used 94 vCPU-minutes."]}}